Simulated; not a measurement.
{"formula": "MnCr2V3(PO4)6", "space_group": "P1", "property": "refractive index and optical absorption", "method": {"name": "r²SCAN+U by independent particles, moved to HSE06's gap, without excitons, local fields, phonons or spin–orbit coupling", "program": "dft", "known_error": "We have no test on magnets, and in our tests on 54 other crystals with direct gaps over 1.2 eV, it missed the refractive index measured below the gap by 3% on average."}, "notes": ["HSE06 can hold up moments and open a false gap in a compound that is really a metal, as many with one d electron or a mixed valence are.", "The onsets share the error of HSE06's gap. In our tests on 44 magnetic insulators of 3d metals, HSE06 missed the measured gap, mostly an edge of absorption, by 0.7 eV on average, and was usually too wide.", "The remaining notes are on the crystal's structure and ground state.", "In our tests on oxides, the gap in r²SCAN with a U missed measured ones by 0.5 eV on average, and was about as often too wide as too narrow.", "r²SCAN+U can choose the wrong magnetic order, or give one to a crystal that really has none.", "With a U, an order of the d orbitals can distort a crystal far more than it really does."], "caution": "Some of these results are doubtful; see the notes after them.", "values": {"refractive_index_at_long_wavelengths": 1.98, "electronic_permittivity": 3.93, "refractive_index_at_589_nm": 1.78, "refractive_index_at_589_nm_by_polarisation": {"at 45° from b": 1.72, "at 48° from a": 1.75, "at 25° from c": 1.86}, "birefringence_at_long_wavelengths": 0.044, "birefringence_at_589_nm": 0.142, "abbe_number": null, "onset_of_direct_absorption_at_1_per_μm_eV": 1.6, "onset_above_band_gap_eV": 0.0, "onset_of_direct_absorption_at_10_per_μm_eV": 1.65, "direct_absorption_at_589_nm_per_μm": 0.16, "efficiency_of_an_ideal_solar_cell_0.5_μm_thick_by_direct_absorption_percent": 22.6}, "structure": {"cell": {"a": 8.283, "b": 8.286, "c": 8.292, "alpha": 62.56, "beta": 62.38, "gamma": 62.4}, "sites": [["Mn", "1a", 0, 0, 0], ["Cr", "1a", 0.1482, 0.1469, 0.1483], ["Cr", "1a", 0.6474, 0.6439, 0.6484], ["V", "1a", 0.289, 0.2908, 0.2889], ["V", "1a", 0.5018, 0.4995, 0.5042], ["V", "1a", 0.7902, 0.7883, 0.7953], ["P", "1a", 0.101, 0.6937, 0.4006], ["P", "1a", 0.2004, 0.5954, 0.8989], ["P", "1a", 0.4005, 0.0994, 0.6957], ["P", "1a", 0.5979, 0.897, 0.2041], ["P", "1a", 0.6934, 0.3972, 0.1018], ["P", "1a", 0.9001, 0.2003, 0.5985], ["O", "1a", 0.0404, 0.6447, 0.8273], ["O", "1a", 0.0519, 0.2143, 0.3924], ["O", "1a", 0.0984, 0.8937, 0.2547], ["O", "1a", 0.1434, 0.5395, 0.3248], ["O", "1a", 0.1806, 0.7415, 0.9692], ["O", "1a", 0.2128, 0.3907, 0.0489], ["O", "1a", 0.2538, 0.0967, 0.8964], ["O", "1a", 0.2578, 0.6347, 0.4864], ["O", "1a", 0.3302, 0.139, 0.5404], ["O", "1a", 0.3933, 0.0491, 0.2137], ["O", "1a", 0.4054, 0.5711, 0.7397], ["O", "1a", 0.4862, 0.2564, 0.6384], ["O", "1a", 0.539, 0.3233, 0.1411], ["O", "1a", 0.5556, 0.8951, 0.713], ["O", "1a", 0.5718, 0.7373, 0.4076], ["O", "1a", 0.6335, 0.4836, 0.2583], ["O", "1a", 0.6507, 0.8239, 0.0436], ["O", "1a", 0.708, 0.5503, 0.8985], ["O", "1a", 0.7399, 0.4051, 0.5723], ["O", "1a", 0.7438, 0.9656, 0.1873], ["O", "1a", 0.8304, 0.0399, 0.6489], ["O", "1a", 0.8942, 0.2509, 0.0999], ["O", "1a", 0.8978, 0.7065, 0.5557], ["O", "1a", 0.9697, 0.1852, 0.7428]], "relaxed_in": "r²SCAN+U (U = 1.7 eV on Mn, 1 eV on Cr and 1 eV on V)", "starting_structure": "a calculated one from the Materials Project"}, "ground_state": {"method": "r²SCAN+U", "program": "dft", "energy_above_hull_meV_per_atom": 72, "magnetic_order": "antiferromagnetic", "kind_of_order_is_decided_in_this_method": false}, "notes_on_the_results": {"notes": ["Every transition is moved up by 0.98 eV, which makes the least direct gap 1.60 eV, as in HSE06. That is also its band gap.", "The transition across r²SCAN+U's least direct gap is forbidden or nearly so: its Kane energy 2|p|²/m is under 0.01 eV. No transition at that point up to 3.0 eV higher has a mean Kane energy of 1 eV. But absorption is strong just above that gap, so the transition across the least direct gap doesn't describe the edge.", "Up to 9 eV, the mean ε₂, smoothed by 0.1 eV, has 6 peaks, of which the lowest in energy and the most prominent are 2.7 at 1.7 eV, 1.6 at 2.5 eV, 1.9 at 4.7 eV and 2.1 at 6.9 eV.", "Light of 589 nm lies above the direct gap, so the index there is the real part of a complex one, which we haven't tested and which can change fast with the wavelength. The mean index rises by 0.0145 from 656 to 486 nm, for an Abbe number of 54.5, which doesn't count, since the crystal absorbs at or near those wavelengths.", "Sunlight (AM1.5G) offers 25.6 mA/cm² above the band gap of 1.60 eV, of which a film 500 nm thick on a mirror, with no reflection at its front, absorbs 19.0. With only the radiative loss of a perfect absorber with that gap, a film's efficiency would be 22.6%. That is as uncertain as the absorption near the edge.", "The shift exceeds the gap that it corrects, so the strength of the absorption near the edge is uncertain. Where that absorption is strong, the index is uncertain too, even at long wavelengths. In a magnet one shift for all transitions is crude, and those within an ion's own shell, which colour many such crystals, are missing.", "The remaining notes are on the crystal's structure and ground state.", "The crystal's structure is within 0.1 Å of space group R3.", "The crystal's relaxation began in space group R3 with 36 atoms in the primitive cell, and didn't keep that symmetry.", "The magnetic order is undecided, since the lowest states are too close to rank with confidence."]}, "run_times": {"this_property": ["HSE06 single point with band energies (72 atoms, 8 k-points, bands at 7 k-points, spin-polarised): 7.8 min on 32 vCPUs (AMD EPYC).", "r²SCAN+U single point with independent-particle optics (72 atoms, 72 k-points, 36-point k-mesh for the optics, 508 bands, k·p interpolation between the k-points, spin-polarised): 7.1 min on 32 vCPUs (AMD EPYC).", "r²SCAN+U single point with independent-particle optics (72 atoms, 72 k-points, 1 k-point for the optics, 148 empty bands, spin-polarised): 45 min on 16 vCPUs (AMD EPYC).", "Together these used 20 vCPU-hours."]}}